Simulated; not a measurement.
{"formula": "CdGaCrO4", "space_group": "Imma", "property": "refractive index and optical absorption", "method": {"name": "r²SCAN+U by independent particles, moved to HSE06's gap, without excitons, local fields, phonons or spin–orbit coupling", "program": "dft", "known_error": "We have no test on magnets, and in our tests on 54 other crystals with direct gaps over 1.2 eV, it missed the refractive index measured below the gap by 3% on average."}, "notes": ["In a magnet one shift for all transitions is crude, and those within an ion's own shell, which colour many such crystals, are missing.", "The onsets share the error of HSE06's gap. In our tests on 44 magnetic insulators of 3d metals, HSE06 missed the measured gap, mostly an edge of absorption, by 0.7 eV on average, and was usually too wide.", "The remaining notes are on the crystal's structure and ground state.", "In our tests on oxides, the gap in r²SCAN with a U missed measured ones by 0.5 eV on average, and was about as often too wide as too narrow.", "r²SCAN+U can choose the wrong magnetic order, or give one to a crystal that really has none."], "values": {"refractive_index_at_long_wavelengths": 2.02, "electronic_permittivity": 4.07, "refractive_index_at_589_nm": 2.07, "refractive_index_at_589_nm_by_polarisation": {"along a": 2.04, "along b": 2.09, "along c": 2.06}, "birefringence_at_long_wavelengths": 0.042, "birefringence_at_589_nm": 0.047, "abbe_number": 29, "onset_of_direct_absorption_at_1_per_μm_eV": 4.26, "onset_above_band_gap_eV": 0.87, "onset_of_direct_absorption_at_10_per_μm_eV": 4.65, "direct_absorption_at_589_nm_per_μm": 0, "efficiency_of_an_ideal_solar_cell_0.5_μm_thick_by_direct_absorption_percent": 0.1}, "structure": {"cell": {"a": 6.067, "b": 6.119, "c": 8.627}, "sites": [["Cd", "4e", 0, 0.25, 0.6262], ["Ga", "4c", 0.25, 0.25, 0.25], ["Cr", "4a", 0, 0, 0], ["O", "8h", 0, 0.037, 0.2323], ["O", "8i", 0.2138, 0.25, 0.0193]], "relaxed_in": "r²SCAN+U (U = 1 eV on Cr)", "starting_structure": "a calculated one from the Alexandria database"}, "ground_state": {"method": "r²SCAN+U", "program": "dft", "energy_above_hull_meV_per_atom": 0, "magnetic_order": "antiferromagnetic"}, "notes_on_the_results": {"notes": ["Every transition is moved up by 1.21 eV, which makes the least direct gap 3.49 eV, as in HSE06. The band gap in HSE06 is 3.40 eV, and without phonons nothing is absorbed between the two.", "The transition across r²SCAN+U's least direct gap is forbidden or nearly so: its Kane energy 2|p|²/m is under 0.01 eV. The first transition at that point whose mean Kane energy is 1 eV or more lies 0.82 eV higher.", "Direct absorption that is under 1 per μm, but can still matter in a thick piece, begins at the least direct gap of 3.49 eV.", "The polarisations' onsets lie close together: their spread, from where one reaches 1 per μm to where all do, is 0.03 eV.", "Up to 10 eV, the mean ε₂, smoothed by 0.1 eV, has a peak of 5.1 at 7.4 eV."]}, "run_times": {"this_property": ["HSE06 single point with band energies (28 atoms, 24 k-points, bands at 5 k-points, spin-polarised): 42 s on 16 vCPUs (AMD EPYC).", "r²SCAN+U single point with independent-particle optics (28 atoms, 108 k-points, 236 bands, k·p interpolation between the k-points, spin-polarised): 1.8 min on 16 vCPUs (AMD EPYC).", "r²SCAN+U single point with independent-particle optics (28 atoms, 108 k-points, 1 k-point for the optics, 58 empty bands, spin-polarised): 47 s on 16 vCPUs (AMD EPYC).", "Together these used 52 vCPU-minutes."]}}